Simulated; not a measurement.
{"material": "W₅Si₃ on AlN(10-10)", "family": "contacts to nitride semiconductors", "design": {"semiconductor": "AlN", "face": "(10-10)", "contact": "W5Si3"}, "name": "W₅Si₃ on AlN(10-10)", "semiconductor": "AlN", "semiconductor_face": "(10-10)", "contact": "W5Si3", "contact_structure": "W₅Si₃ type", "contact_space_group": "I4/mcm", "spin": "none, so any magnetic order is left out", "terminating_element": null, "segregated_element": null, "method": "Periodic cells of alternating semiconductor and contact, each with two interfaces and its own orientation of the contact, which takes the strain. The learned potential PET-MAD chose each cell's endings and arrangement. Our DFT code then relaxed all but the semiconductor's middle in r²SCAN (PAW, 480 eV). A barrier joins r²SCAN's Fermi level to the bulk's HSE06 band edges through the electrostatic potential in that middle, with spin–orbit coupling in the valence edge. It and the interface energy are means of the cell's two interfaces. The interface energy is against the bulk semiconductor and the strained contact, whose strain energy is the learned potential's, at the chemical potentials given, which are in the middle of any range that is left free, and against the pure element for any added atoms. That with no reservoir has each cell at the potentials that favour it least, of those that the two crystals allow. A relaxation has settled once its forces are under 0.12 eV/Å and the next step promises under 0.03 eV, or once they are under 0.35 eV/Å and two steps have gained under 0.03 eV.", "check_against_measurements": {"summary": "This method failed its comparison with measurements on such contacts. Against published electron barriers of 13 contacts on GaN and AlN, it was 1.16 eV off (root mean square), though studies of n-type and p-type layers differ by more than that among themselves. Within one study, the difference between two contacts was 1.00 eV off, which is worse than the 0.42 eV of predicting none. AlGaN₂, BN, most compounds and interface energies are unchecked. That comparison came before the search was made to favour stoichiometric faces, and a rerun of most of its cases was still worse than predicting none. The calculated gaps of GaN and AlN are 3.15 and 5.61 eV, against a measured 3.43 (Liu et al., MRS Proceedings) and 6.02 (Physical Review B 82, 075208, 2010). So these values are this method's, and aren't known to be a real contact's.", "properties": {}}, "notes": ["with one cell, the barrier is that of the arrangement found, and another search could give a different one", "every interface is clean and at 0 K; the search lets the outer 3 to 4 Å of each crystal mix, which for a reactive metal can take up most or all of the contact, as that may be only 11 Å thick", "the search is short and can miss the lowest arrangement, and the barriers have no image lowering or band bending", "the k-mesh is shifted to leave out the zone's centre, so states at a band's very edge aren't sampled; a negative barrier means that the Fermi level lies in the band, and its size is rough", "VASP supplied the band edges' small steps from the k-mesh to the true extrema, and the spin–orbit shift", "in choosing the cells, any more or less N than a stoichiometric face has was priced at whichever end of the semiconductor's range of chemical potentials favours it least"], "electron_barrier_eV": 2.52, "hole_barrier_eV": 3.08, "hse06_band_gap_eV": 5.61, "interface_energy_J_per_m2": 2.73, "interface_energy_with_no_reservoir_J_per_m2": 2.78, "values_are": "means over the cells", "cells_without_a_result": 0, "barrier_standard_error_eV": 0.27, "barrier_standard_error_is": "from the 0.27 eV by which such a contact's cells usually scatter", "chemical_potentials_against_the_elements_eV": {"Al": -1.63, "N": -1.63, "W": -0.13, "Si": -0.21}, "cells": [{"contact_face": "(100)", "contact_strains_percent": [0.7, -3.1], "area_angstrom2": 46.3, "formula": "Al54N54Si16W24", "electron_barrier_eV": 2.52, "hole_barrier_eV": 3.08, "interface_energy_J_per_m2": 2.73, "k_mesh": [6, 4, 1], "largest_force_eV_per_angstrom": 0.08, "relaxation_settled": true, "thickest_mixed_layer_angstrom": 0.0, "contact_atoms": 40, "contact_atoms_over_3.6_angstrom_from_the_semiconductors": 26, "structure_from_the_learned_potential": {"lattice_angstrom": [[0.0, 4.974, 0.0], [-9.318, 0.0, 0.0], [1.895, 0.571, 37.319]], "species": ["W", "W", "Si", "Si", "W", "W", "Si", "Si", "W", "W", "W", "Si", "Si", "W", "Al", "N", "Al", "N", "N", "Al", "N", "Al", "Al", "N", "N", "Al", "Al", "N", "N", "Al", "N", "Al", "N", "N", "N", "Al", "Al", "Al", "Al", "N", "Al", "N", "Al", "N", "Al", "N", "Al", "N", "Al", "N", "Al", "N", "Al", "N", "Al", "N", "Al", "N", "Al", "N", "Al", "N", "Al", "N", "Al", "N", "Al", "N", "Al", "N", "Al", "N", "Al", "N", "Al", "N", "Al", "N", "Al", "N", "Al", "N", "Al", "N", "Al", "N", "Al", "N", "Al", "N", "Al", "N", "Al", "N", "Al", "N", "Al", "N", "Al", "Al", "Al", "N", "N", "N", "Al", "N", "N", "N", "Al", "Al", "N", "Al", "Al", "Al", "N", "N", "N", "N", "Al", "N", "Al", "Al", "Si", "Si", "W", "W", "W", "W", "Si", "Si", "W", "W", "W", "W", "Si", "Si", "W", "W", "Si", "Si", "W", "W", "W", "W", "Si", "Si", "W", "W"], "cartesian_positions_angstrom": [[-2.545, 1.358, -16.213], [-2.534, 3.846, -16.177], [-7.14, 3.799, -16.174], [-7.124, 1.379, -16.166], [-9.215, 0.113, -15.652], [-4.955, 2.616, -15.132], [-0.795, 2.555, -14.713], [-4.077, 0.143, -14.339], [-6.548, 0.074, -14.115], [-1.656, 0.147, -13.742], [-2.951, 2.68, -13.39], [-8.594, 1.193, -13.298], [-6.413, 2.626, -13.021], [-8.814, 3.665, -13.02], [-6.239, 4.964, -11.365], [-3.12, 3.041, -11.337], [-3.078, 4.978, -11.325], [-6.205, 3.009, -11.257], [-9.294, 3.205, -11.057], [-0.041, 0.114, -10.959], [-4.659, 0.543, -10.431], [-4.64, 2.44, -10.373], [-1.583, 2.534, -10.322], [-7.714, 0.631, -10.268], [-1.634, 0.646, -10.253], [-7.736, 2.508, -10.246], [-4.661, 4.964, -8.568], [-4.656, 3.059, -8.59], [-1.572, 3.095, -8.53], [-7.74, 4.986, -8.47], [-7.746, 3.094, -8.488], [-1.584, 4.988, -8.461], [-0.003, 0.604, -7.626], [-6.183, 0.594, -7.63], [-3.14, 0.596, -7.626], [-3.121, 2.492, -7.625], [-0.006, 2.506, -7.615], [-6.189, 2.49, -7.616], [-6.203, 0.012, -5.821], [-6.206, 3.087, -5.837], [-3.115, 0.012, -5.819], [-3.109, 3.086, -5.843], [0.0, 0.015, -5.814], [-0.002, 3.091, -5.835], [-7.765, 2.501, -4.931], [-7.765, 0.602, -4.931], [-4.659, 2.501, -4.931], [-4.659, 0.602, -4.931], [-1.553, 2.501, -4.931], [-1.553, 0.602, -4.931], [-4.659, 0.014, -3.138], [-4.659, 3.089, -3.138], [-1.553, 0.014, -3.138], [-1.553, 3.089, -3.138], [-7.765, 0.014, -3.138], [-7.765, 3.089, -3.138], [-6.212, 2.501, -2.242], [-6.212, 0.602, -2.242], [-3.106, 2.501, -2.242], [-3.106, 0.602, -2.242], [0.0, 2.501, -2.242], [0.0, 0.602, -2.242], [-3.106, 0.014, -0.448], [-3.106, 3.089, -0.448], [0.0, 0.014, -0.448], [0.0, 3.089, -0.448], [-6.212, 0.014, -0.448], [-6.212, 3.089, -0.448], [-4.659, 2.501, 0.448], [-4.659, 0.602, 0.448], [-1.553, 2.501, 0.448], [-1.553, 0.602, 0.448], [-7.765, 2.501, 0.448], [-7.765, 0.602, 0.448], [-1.553, 0.014, 2.242], [-1.553, 3.089, 2.242], [-7.765, 0.014, 2.242], [-7.765, 3.089, 2.242], [-4.659, 0.014, 2.242], [-4.659, 3.089, 2.242], [-3.106, 2.501, 3.138], [-3.106, 0.602, 3.138], [0.0, 2.501, 3.138], [0.0, 0.602, 3.138], [-6.212, 2.501, 3.138], [-6.212, 0.602, 3.138], [0.0, 0.014, 4.931], [0.0, 3.089, 4.931], [-6.212, 0.014, 4.931], [-6.212, 3.089, 4.931], [-3.106, 0.014, 4.931], [-3.106, 3.089, 4.931], [-1.554, 2.504, 5.83], [-1.554, 0.604, 5.838], [-7.767, 2.5, 5.819], [-7.765, 0.602, 5.837], [-4.654, 2.5, 5.817], [-4.66, 0.603, 5.828], [-4.656, 4.983, 7.602], [-1.559, 4.989, 7.617], [-7.764, 4.98, 7.617], [-4.643, 3.087, 7.622], [-7.769, 3.083, 7.627], [-1.554, 3.091, 7.648], [-6.201, 2.485, 8.473], [-3.117, 0.605, 8.522], [-6.204, 0.59, 8.523], [-0.004, 0.6, 8.528], [0.001, 2.498, 8.525], [-3.105, 2.503, 8.54], [-6.188, 3.073, 10.265], [-0.021, 4.983, 10.285], [-3.146, 4.996, 10.288], [-6.166, 4.967, 10.298], [-9.297, 3.084, 10.364], [-3.114, 3.108, 10.379], [-1.602, 0.659, 11.138], [-7.755, 0.562, 11.176], [-7.69, 2.47, 11.231], [-4.639, 0.623, 11.253], [-4.688, 2.532, 11.264], [-1.54, 2.592, 11.339], [-7.813, 4.611, 12.719], [-1.836, 0.304, 12.855], [-4.618, 0.544, 13.366], [-6.006, 3.159, 13.698], [-1.203, 3.099, 14.118], [-9.239, 0.727, 14.362], [-3.648, 3.12, 14.439], [-6.796, 0.766, 14.578], [-2.761, 0.665, 15.303], [-7.89, 3.171, 15.499], [-5.249, 4.407, 16.209], [-5.206, 1.917, 16.214], [-0.682, 4.401, 16.286], [-0.692, 1.938, 16.34], [-2.752, 3.182, 16.978], [-7.835, 0.681, 16.98], [-6.839, 3.152, 17.794], [-3.682, 0.666, 17.853], [-9.268, 3.182, 18.427], [-1.322, 0.67, 18.431], [-5.948, 0.686, 18.931], [-4.615, 3.168, 18.933], [-8.391, 0.678, 19.437], [-2.243, 3.181, 19.554], [-7.35, 3.165, 20.239], [-3.148, 0.686, 20.427]]}, "structure_relaxed_in_r2scan": {"lattice_angstrom": [[0.0, 4.974, 0.0], [-9.318, 0.0, 0.0], [1.891, 0.555, 37.374]], "species": ["W", "W", "Si", "Si", "W", "W", "Si", "Si", "W", "W", "W", "Si", "Si", "W", "Al", "N", "Al", "N", "N", "Al", "N", "Al", "Al", "N", "N", "Al", "Al", "N", "N", "Al", "N", "Al", "N", "N", "N", "Al", "Al", "Al", "Al", "N", "Al", "N", "Al", "N", "Al", "N", "Al", "N", "Al", "N", "Al", "N", "Al", "N", "Al", "N", "Al", "N", "Al", "N", "Al", "N", "Al", "N", "Al", "N", "Al", "N", "Al", "N", "Al", "N", "Al", "N", "Al", "N", "Al", "N", "Al", "N", "Al", "N", "Al", "N", "Al", "N", "Al", "N", "Al", "N", "Al", "N", "Al", "N", "Al", "N", "Al", "N", "Al", "Al", "Al", "N", "N", "N", "Al", "N", "N", "N", "Al", "Al", "N", "Al", "Al", "Al", "N", "N", "N", "N", "Al", "N", "Al", "Al", "Si", "Si", "W", "W", "W", "W", "Si", "Si", "W", "W", "W", "W", "Si", "Si", "W", "W", "Si", "Si", "W", "W", "W", "W", "Si", "Si", "W", "W"], "cartesian_positions_angstrom": [[-2.54, 1.404, -16.239], [-2.549, 3.892, -16.209], [-7.121, 3.806, -16.176], [-7.103, 1.412, -16.16], [-9.179, 0.136, -15.692], [-4.979, 2.646, -15.111], [-0.785, 2.616, -14.766], [-4.076, 0.184, -14.345], [-6.549, 0.068, -14.092], [-1.705, 0.218, -13.74], [-2.951, 2.722, -13.379], [-8.608, 1.195, -13.363], [-6.431, 2.614, -13.022], [-8.862, 3.669, -13.012], [-6.238, 4.974, -11.361], [-3.13, 3.063, -11.317], [-3.034, 5.004, -11.358], [-6.216, 3.017, -11.248], [-9.298, 3.221, -11.01], [-0.058, 0.125, -10.982], [-4.644, 0.553, -10.434], [-4.645, 2.443, -10.39], [-1.586, 2.544, -10.325], [-7.725, 0.637, -10.268], [-1.623, 0.669, -10.212], [-7.745, 2.509, -10.256], [-4.652, 4.973, -8.597], [-4.656, 3.067, -8.585], [-1.574, 3.107, -8.508], [-7.744, 4.993, -8.49], [-7.744, 3.101, -8.48], [-1.581, 4.997, -8.465], [0.002, 0.61, -7.612], [-6.18, 0.597, -7.632], [-3.142, 0.601, -7.615], [-3.122, 2.498, -7.632], [-0.006, 2.512, -7.623], [-6.187, 2.495, -7.626], [-6.203, 0.013, -5.836], [-6.205, 3.087, -5.831], [-3.116, 0.013, -5.828], [-3.111, 3.087, -5.833], [0.001, 0.016, -5.822], [-0.002, 3.092, -5.825], [-7.765, 2.501, -4.931], [-7.765, 0.602, -4.931], [-4.659, 2.501, -4.931], [-4.659, 0.602, -4.931], [-1.553, 2.501, -4.931], [-1.553, 0.602, -4.931], [-4.659, 0.014, -3.138], [-4.659, 3.089, -3.138], [-1.553, 0.014, -3.138], [-1.553, 3.089, -3.138], [-7.765, 0.014, -3.138], [-7.765, 3.089, -3.138], [-6.212, 2.501, -2.242], [-6.212, 0.602, -2.242], [-3.106, 2.501, -2.242], [-3.106, 0.602, -2.242], [0.0, 2.501, -2.242], [0.0, 0.602, -2.242], [-3.106, 0.014, -0.448], [-3.106, 3.089, -0.448], [0.0, 0.014, -0.448], [0.0, 3.089, -0.448], [-6.212, 0.014, -0.448], [-6.212, 3.089, -0.448], [-4.659, 2.501, 0.448], [-4.659, 0.602, 0.448], [-1.553, 2.501, 0.448], [-1.553, 0.602, 0.448], [-7.765, 2.501, 0.448], [-7.765, 0.602, 0.448], [-1.553, 0.014, 2.242], [-1.553, 3.089, 2.242], [-7.765, 0.014, 2.242], [-7.765, 3.089, 2.242], [-4.659, 0.014, 2.242], [-4.659, 3.089, 2.242], [-3.106, 2.501, 3.138], [-3.106, 0.602, 3.138], [0.0, 2.501, 3.138], [0.0, 0.602, 3.138], [-6.212, 2.501, 3.138], [-6.212, 0.602, 3.138], [0.0, 0.014, 4.931], [0.0, 3.089, 4.931], [-6.212, 0.014, 4.931], [-6.212, 3.089, 4.931], [-3.106, 0.014, 4.931], [-3.106, 3.089, 4.931], [-1.553, 2.504, 5.846], [-1.552, 0.602, 5.836], [-7.77, 2.5, 5.827], [-7.766, 0.602, 5.83], [-4.653, 2.5, 5.822], [-4.658, 0.604, 5.816], [-4.654, 4.985, 7.602], [-1.555, 4.992, 7.631], [-7.765, 4.985, 7.624], [-4.638, 3.09, 7.607], [-7.777, 3.088, 7.617], [-1.55, 3.091, 7.655], [-6.201, 2.495, 8.469], [-3.116, 0.607, 8.511], [-6.2, 0.602, 8.496], [-0.001, 0.606, 8.534], [0.007, 2.508, 8.56], [-3.11, 2.506, 8.564], [-6.196, 3.098, 10.214], [-0.011, 4.99, 10.313], [-3.15, 4.99, 10.291], [-6.162, 4.977, 10.286], [-9.288, 3.096, 10.384], [-3.121, 3.107, 10.38], [-1.608, 0.652, 11.137], [-7.736, 0.595, 11.156], [-7.658, 2.505, 11.266], [-4.638, 0.637, 11.22], [-4.73, 2.55, 11.275], [-1.54, 2.58, 11.352], [-7.73, 4.693, 12.727], [-1.805, 0.186, 12.831], [-4.702, 0.516, 13.339], [-6.038, 3.169, 13.694], [-1.252, 3.083, 14.132], [-9.257, 0.766, 14.323], [-3.701, 3.096, 14.418], [-6.837, 0.802, 14.652], [-2.829, 0.65, 15.149], [-7.949, 3.215, 15.543], [-5.272, 4.435, 16.221], [-5.231, 1.933, 16.243], [-0.727, 4.438, 16.282], [-0.713, 1.945, 16.344], [-2.798, 3.174, 16.926], [-7.883, 0.698, 17.056], [-6.836, 3.166, 17.822], [-3.68, 0.675, 17.843], [-9.287, 3.209, 18.438], [-1.347, 0.706, 18.46], [-5.92, 0.706, 18.962], [-4.601, 3.192, 18.952], [-8.403, 0.688, 19.477], [-2.248, 3.199, 19.556], [-7.328, 3.185, 20.266], [-3.142, 0.696, 20.464]]}}], "notes_on_the_results": {"notes": ["the search could add or remove atoms at the chemical potentials given, as if from a reservoir, and the interface energy includes what that gained; had the two crystals been their only source, with pure elements left over, the same cells would give 2.78 J/m², or less if those elements reacted in turn"]}, "run_times": ["structure search with the learned potential PET-MAD (148 atoms): 687 s on 16 vCPUs (AMD EPYC).", "r²SCAN relaxation in our DFT code (148 atoms): 691 s on 16 vCPUs (Intel Xeon).", "r²SCAN single point in our DFT code (148 atoms): 609 s on 16 vCPUs (Intel Xeon)."]}